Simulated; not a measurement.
{"formula": "Hf2Co4P3", "space_group": "P-62m", "property": "orbital make-up of the electronic states", "method": {"name": "r²SCAN, with Löwdin's projections of the states", "program": "our DFT code", "known_error": "In our tests on 61 crystals, our DFT code and VASP agreed within 0.05 eV on a centre and 1 point on a share nine times in ten, but another choice of orbitals often changes a share by 10 to 60% of itself, and typically moves a centre by 0.1 eV, or by 0.3 for an early metal's d and 0.7 for a metal's p."}, "notes": ["Our DFT code projects the states on free atoms' orbitals, made orthogonal by Löwdin's method, and our own script averages over energy, so counts and shares are approximate.", "A shell's centre is the mean energy of the middle 80% of its filled states, over all its element's atoms, and its marks are the means around their 10% and 90% points. Its count includes its share of the bonds, so a formally empty shell has one too.", "Energies are from the Fermi level, and states are counted down to −12 eV, or −17 for Hf 5d and P 3p. A shell may have gaps between its marks, so its centre is a mean and needn't be a level. Weight in a distant band can pull a mark far out, and the centre too.", "Densities of states are of both spins, and are converged to about 5%, except beside narrow peaks and in dips. Those at the Fermi level are averaged over about 0.1 eV, so beside a steep edge they take in its tail.", "The rest of the states lies in shells that aren't named, such as most elements' outer s, or in no orbital, as between the atoms. Most metals' empty p shells aren't projected on, so their neighbours' counts and shares take in part of that weight.", "These states are calculated without spin–orbit coupling, which would split Hf 5d.", "The remaining notes are on the crystal's structure and ground state.", "r²SCAN can give a metal moments that are too large, or that the real one lacks, and can choose the wrong order."], "caution": "The crystal's structure or ground state is in some doubt; see the notes after the results.", "values": {"filled_shells": {"Hf 5d": {"electrons_per_atom": 3.3, "centre_eV": -3.55, "lower_mark_eV": null, "upper_mark_eV": -0.7}, "Co 3d": {"electrons_per_atom": 8.0, "centre_eV": -2.27, "lower_mark_eV": -4.8, "upper_mark_eV": -0.9}, "P 3p": {"electrons_per_atom": 3.7, "centre_eV": -5.56, "lower_mark_eV": -7.4, "upper_mark_eV": -2.8}}, "states_at_the_fermi_level_per_eV_per_atom": 0.36, "mean_states_per_eV_per_atom_in_ranges_from_the_fermi_level": {"−1.5 to 0 eV": 0.89, "−0.3 to 0 eV": 0.38, "0 to 0.3 eV": 0.25, "0 to 1.5 eV": 0.47}, "shares_at_the_fermi_level_percent": {"Co 3d": 71, "Hf 5d": 13, "P 3p": 13, "the rest": 3}, "states_at_the_fermi_level_per_eV_per_atom_of_its_element": {"Hf 5d": 0.22, "Co 3d": 0.57, "P 3p": 0.14}}, "structure": {"cell": {"a": 11.957, "c": 3.622}, "sites": [["Hf", "2c", "1/3", "2/3", 0], ["Hf", "3f", 0.4434, 0, 0], ["Hf", "3g", 0.8254, 0, 0.5], ["Co", "1a", 0, 0, 0], ["Co", "3g", 0.2781, 0, 0.5], ["Co", "6j", 0.1798, 0.3727, 0], ["Co", "6k", 0.127, 0.6439, 0.5], ["P", "3f", 0.1753, 0, 0], ["P", "3f", 0.6551, 0, 0], ["P", "6k", 0.1737, 0.482, 0.5]], "relaxed_in": "r²SCAN", "starting_structure": "a calculated one from the Materials Project"}, "ground_state": {"method": "r²SCAN", "program": "our DFT code", "energy_above_hull_meV_per_atom": 0, "magnetic_order": "ferromagnetic", "kind_of_order_is_decided_in_this_method": false}, "notes_on_the_results": {"notes": ["Part of Hf 5d lies far down, among the s bands, which pull its lower mark down to −9.4 eV, so that isn't given as a value.", "Within 1.5 eV of the Fermi level the density of states, per eV and atom and averaged over about 0.1 eV, is highest (1.61) at the lower end of that range. Within 1.5 eV of the Fermi level it is lowest (0.22) at +0.15 eV.", "The remaining notes are on the crystal's structure and ground state.", "The magnetic order is undecided, since the lowest states are too close to rank with confidence."]}, "run_times": {"this_property": ["Our DFT code, r²SCAN single point with density of states (36 atoms, 160 k-points, 882-point k-mesh for the density of states, spin-polarised): 13 min on 16 vCPUs (AMD EPYC)."]}}